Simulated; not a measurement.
{"formula": "Pd7Te3", "space_group": "C2/m", "property": "relaxed structure and formation energy", "method": {"name": "r²SCAN", "program": "our DFT code", "known_error": "On compounds other than oxides and halides in our tests, it missed measured formation enthalpies by 0.06 eV per atom and volumes by 1.6% on average. Its competing phases and elements may have used any of our builds. Put on one zero, their energies agreed within 0.13 meV per atom in nine of ten, but about one magnetic run in fifty ended in another state."}, "notes": ["The values with spin–orbit coupling rest on a further run, with no atom moved. All the others leave it out. In our tests on six compounds, our DFT code and VASP differed by 0.01 eV per atom on average in the coupling's effect on the formation energy.", "The hull is built from a list of measured and predicted phases of these elements, in the same method. Most of those were relaxed by a learned potential and then loosely by DFT, which in a few left the potential's cell as it was.", "In our tests the cohesive energies of 22 transition metals missed by 0.4 eV per atom on average, and a compound carries its elements' errors in proportion.", "The states at the Fermi level are averaged over about 0.1 eV.", "A label such as Pd1 counts that element's sites, in the structure's order.", "The formation energy is relative to fcc Pd (ferromagnetic in r²SCAN, unlike the real metal; the moments lower that metal by about 10 meV per Pd atom) and trigonal Te.", "Our list of phases has no other structure of this formula, so none was compared."], "values": {"formation_energy_eV_per_atom": -0.214, "energy_above_hull_meV_per_atom": 102, "cohesive_energy_eV_per_atom": 3.77, "band_gap_eV": 0.0, "states_at_fermi_level_per_eV_per_atom": 0.58, "unenhanced_sommerfeld_coefficient_mJ_per_K2_per_mol_of_atoms": 1.37, "density_g_per_cm3": 10.45, "volume_Å3_per_atom": 17.92, "magnetic_order": "none", "formation_energy_with_spin_orbit_eV_per_atom": -0.202, "band_gap_with_spin_orbit_eV": 0.0, "states_at_fermi_level_with_spin_orbit_per_eV_per_atom": 0.58, "dimensions_of_bonding": 3, "is_polar": false, "nearest_neighbours_Å": {"Pd–Te": 2.64}, "neighbours": {"Pd1": "4 Te (2 at 2.81 and 2 at 2.82 Å) and 8 Pd (4 at 2.96 and 4 at 2.98 Å)", "Pd2": "5 Te at 2.71 to 2.85 Å and 5 Pd (1 at 2.87, 2 at 2.93 and 2 at 3.02 Å) [distorted PdTe₅ trigonal bipyramid]", "Pd3": "2 Te at 2.66 Å and 8 Pd at 2.83 to 3.01 Å [2 more Te at 3.34 Å]", "Pd4": "5 Te (2 at 2.64, 2 at 3.28 and 1 at 3.53 Å) and 8 Pd at 2.83 to 3.02 Å", "Te1": "8 Pd (4 at 2.64, 2 at 2.71 and 2 at 2.82 Å) [distorted TePd₈ cube]", "Te2": "11 Pd (7 at 2.66 to 2.85 and 4 at 3.28 to 3.53 Å)"}, "lowest_mixture_of_other_formulas": [{"formula": "Pd3Te2", "space_group": "R32", "share_of_atoms": 0.571, "formation_energy_eV_per_atom": -0.398, "structure_is_from": "OQMD"}, {"formula": "Pd5Te", "space_group": "C2/m", "share_of_atoms": 0.429, "formation_energy_eV_per_atom": -0.208, "structure_is_by_analogy": true}], "energy_above_that_mixture_meV_per_atom": 102}, "structure": {"cell": {"a": 15.413, "b": 4.371, "c": 5.635, "beta": 109.27}, "sites": [["Pd", "2a", 0, 0, 0], ["Pd", "4i", 0.1862, 0, 0.6481], ["Pd", "4i", 0.3792, 0, 0.7132], ["Pd", "4i", 0.4308, 0, 0.2435], ["Te", "2c", 0, 0, 0.5], ["Te", "4i", 0.1932, 0, 0.1603]], "relaxed_in": "r²SCAN", "before_relaxation": {"source": "a calculated one from the Alexandria database", "space_group": "C2/m", "cell": {"a": 15.454, "b": 4.383, "c": 5.675, "beta": 108.98}, "sites": [["Pd", "2a", 0, 0, 0], ["Pd", "4i", 0.1876, 0, 0.6467], ["Pd", "4i", 0.382, 0, 0.7152], ["Pd", "4i", 0.4261, 0, 0.2426], ["Te", "2c", 0, 0, 0.5], ["Te", "4i", 0.1952, 0, 0.1602]]}}, "notes_on_the_results": {"notes": ["DFT reaches this structure both by itself and after a learned potential has taken the relaxation's first steps. No distortion of lower symmetry was looked for, except any that an order of spins or orbitals brings, so the crystal may be unstable against one.", "Through its 2 to 5 Te, each Pd shares faces with 0 to 3 Pd, edges with 2 to 8 Pd, and corners with 14 to 20 Pd (Pd–Te–Pd 65 to 180°).", "No lower state came from starting with parallel spins."]}, "run_times": {"relaxation_and_ground_state": ["The learned potential PET-MAD, first guess at the structure, which DFT may not use (10 atoms): 19 s on 4 vCPUs (AMD EPYC).", "Our DFT code, r²SCAN single point, 4 runs (10 atoms): from 8 s (48 k-points, spin-polarised) to 17 s (200 k-points, light settings) on 4 vCPUs (AMD EPYC), summing to 51 s.", "Our DFT code, r²SCAN single point, 2 runs (10 atoms): 5 s (200 k-points, spin-polarised, light settings) and 12 s (540 k-points) on 16 vCPUs (AMD EPYC).", "Our DFT code, r²SCAN relaxation, 2 runs (10 atoms): 10 s (243 k-points, 4 steps) and 18 s (225 k-points, 11 steps) on 16 vCPUs (AMD EPYC).", "Our DFT code, r²SCAN relaxation (10 atoms, 80 k-points, 4 steps): 8 s on 4 vCPUs (AMD EPYC 9R45).", "Our DFT code, r²SCAN single point with band energies (10 atoms, 243 k-points, bands at 372 k-points): 26 s on 4 vCPUs (AMD EPYC 9R45).", "Our DFT code, r²SCAN single point with density of states (10 atoms, 135 k-points, 1,080-point k-mesh for the density of states): 10 s on 16 vCPUs (Intel Xeon).", "Our DFT code, r²SCAN+SOC single point with density of states (10 atoms, 135 k-points, 1,080-point k-mesh for the density of states): 5 s on one H100 GPU.", "Together these used 22 vCPU-minutes and 5 s of an H100."]}}